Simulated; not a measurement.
{"property": "capture of carriers at a defect's level", "host": "Hf₀.₅Zr₀.₅O₂ in hafnia's polar orthorhombic form, with Hf and Zr in alternate (001) planes", "formula": "HfZrO4", "space_group": "Pc", "defect": "a vacancy of O", "symbol": "v_O", "level": "(-1/-2)", "lies_on": "site 3 of O's 4 kinds (2 Hf and 2 Zr at a mean 2.19 Å in the crystal)", "series": ["Capture at the levels of v_O in Hf₀.₅Zr₀.₅O₂ in hafnia's polar orthorhombic form, with Hf and Zr in alternate (001) planes", "Capture at the (-1/-2) level of v_O in Hf₀.₅Zr₀.₅O₂ in hafnia's polar orthorhombic form, with Hf and Zr in alternate (001) planes, alone and with a neighbouring defect", "Capture at the (-1/-2) level of defects on a site of O in Hf₀.₅Zr₀.₅O₂ in hafnia's polar orthorhombic form, with Hf and Zr in alternate (001) planes", "Capture at the (-1/-2) level of a vacancy on an anion's site, in several hosts"], "method": "Every value is calculated by DFT, and not measured, in our plane-wave PAW DFT code. Each is under its method's name: the screened hybrid HSE06; DD-r²SCAN, which is r²SCAN with a share of 1/ε∞ = 0.205 of unscreened exact exchange; the middle-range hybrid HISS; or plain r²SCAN, whose gap is too narrow. The cell has 144 sites, on r²SCAN's lattice, with one mean-value k-point and smooth cutoffs centred on 510 eV (HSE06 and HISS) and 540 eV (DD-r²SCAN and r²SCAN). Each charge's start came from a search of many sites, shapes and spins in r²SCAN and HSE06, on an earlier build. HSE06 relaxed those starts. To find two states that a downhill path joins, one charge's structure is then given the other charge and relaxed. Each method relaxed both states at those spins, and followed each along the line through the minima, with closed shells kept unpolarised. Lower electronic states were searched for at both minima's structures, and not at the other points. The points take a looser SCF tolerance than the default, which moved a test's energy by under 0.2 meV. Where the carrier leaves its orbital on the defect, the difference of the two curves is extended as a straight line. Levels have Kumagai and Oba's correction (Phys. Rev. B 89, 195205), and count from that method's own band edges. The ions beyond the cell are added, as a second vibration that a point charge displaces, to the relaxation energies, Huang–Rhys factors, light, barriers and cross-sections. Cross-sections follow Alkauskas, Yan and Van de Walle (Phys. Rev. B 90, 075202), on each method's anharmonic curves. All take HSE06's electron–phonon coupling with the bands within 26 meV of the edge, uncorrected for the cell's charge, and a point charge's Sommerfeld factor at HSE06's harmonic mean mass. That analysis is by our own code. There is no spin–orbit coupling, dispersion term, vibrational entropy or narrowing of the gap by vibrations.", "lab_check": {"result": "This kind missed most of the marks that were set before it was compared with measurements. Only its levels passed. The figures are HSE06's, mostly for Si, Ge and GaN, and no gate oxide or silicon nitride was checked.", "levels": "Passed in HSE06 and DD-r²SCAN, and missed in the other two. 55 of 57 were found, and missed by 0.13 eV on average (10% of the gap), and by up to 0.67. DD-r²SCAN's missed by 0.13, HISS's by 0.18 and r²SCAN's by 0.28. Differences within a host missed by 0.14 eV, which is 90% of their mean size, though those over 0.2 eV had the right sign in 93% of pairs. The only three in oxides (Ga₂O₃ and ZnO) were all about 0.4 eV too shallow (34 to 71% of their depth). HSE06's gaps of GaN and AlN are 8% too narrow, and the other hybrids' 5 to 16% too wide. Oxides' gaps may be further off.", "relaxation_energies": "Missed. 20 were too large by 0.17 eV on average (53% of the measured mean), as an offset and not a factor, and the other hybrids' were larger still. In GaN about 0.07 eV of that comes from how the measured ones are defined. Changes within a host were good to 28%, and those over 0.1 eV had the right sign in 96% of pairs. Ten phonon energies were 37% too low, largely as they leave out the ions beyond the cell.", "light": "Missed. All 16 energies were too low, by 0.45 eV on average (17%; DD-r²SCAN's missed by 12% and HISS's by 11%) and by up to 1.3 in ZnO, though changes over 0.2 eV within a host all had the right sign. Ten widths in GaN were within 11% on average, but their order was unreliable.", "cross_sections": "Missed badly. 30 of 44 got a value. The 16 that release under three times their relaxation energy were off by a median factor of 10, and by up to 10⁵. The other 14 were off by a median factor of about 6,000, and by up to 10¹⁰ or more, nearly all too low, as were all 7 at attractive centres.", "barriers": "Missed. The cross-sections' own had a value for only 11, which missed by 0.02 eV on average, or as much as their size. Of the 16 classical barriers on the curves, 8 were under 0.1 eV, and the rest were 0.12 to 2.3 eV. So a high barrier or a small cross-section here doesn't show that the real capture is slow."}, "known_error": "A random sample, of 69 levels of 25 defects, was repeated in HSE06 in a cell about twice as large, at one k-point. In gaps over 2 eV the levels moved by 0.3% of the gap on average, the relaxation energies by 1.5% of their mean and the barriers by 5% of theirs. In narrower gaps those were 1.3%, 7% and 27%, the last mostly in a few cases. Cross-sections typically moved under twofold, but at worst by over 10⁵ (in Ge). By the later, fuller set of those repeats, about one in nine distances between the minima, and one in seven Huang–Rhys factors, moved by 10% or more. Searching 26 crossings in all coordinates changed their barriers by about 20% of their mean, and lowered 5 by over 0.1 eV. In a small cell, VASP's HSE06 repeated 172 sums of the two relaxation energies to 0.3% of their mean in the wider gaps, and to 0.5% in the narrower. In one more it ended in another electronic state, and was 55% higher. A barrier that rests on an extended curve is rough. Searching 61 defects again, with three times the random moves, found a lower state at 7 of their 183 stable charges (4%).", "definitions": "Q is the mass-weighted distance along the straight line from the higher charge's minimum (x = 0) to the lower's (x = 1). A charge's relaxation energy is its energy at the other's structure above its own minimum. Its phonon energy is from the cell's curvature along Q about that minimum, and its Huang–Rhys factor counts the phonons in its relaxation. A barrier on the curves is the least classical energy at which the two states meet, with the carrier at its band's edge. Tunnelling or a crossing off the line can make a real activation energy far lower, and a repulsive centre's field adds to it. Marcus's is (released − λ)²/4λ, for the mean relaxation energy λ, where the two are within twofold. A capture is inverted if it releases more than the final charge's relaxation energy. Light's energies are vertical ones, between the level and that band's edge. They're given where they lie in the gap and both charges keep the carrier on the defect, and don't show that it glows. A width is at half height, for a Gaussian. It takes one vibration along the line for all those in the cell, and so is narrower than they would give wherever soft and stiff ones both take part. A cross-section is for direct capture by many phonons alone, into one final structure, and is the coefficient over √(3kT/m), with the density-of-states mass. It leaves out capture through excited or hydrogen-like states, other vibrations, Auger capture and light, so a real one can be far larger. The carrier is taken to be in its band, though many oxides trap holes by themselves. A host's atom between the sites, with an empty site beside it, has sometimes just swung aside by about 1 Å, with its bonds whole. A small v is a vacancy.", "notes_with_values_in_HSE06_unless_they_name_another_method": ["In this host HSE06 traps a hole with no defect, about 0.35 eV from its band's edge. So a defect binds one only by as much as its level is deeper than that.", "Some of these results are doubtful; see the notes after them."], "band_gap_eV": {"HSE06": 5.62, "DD-r²SCAN": 6.33, "HISS": 6.49, "r²SCAN": 4.47}, "level_above_valence_band_eV": {"HSE06": 5.29, "DD-r²SCAN": 5.73, "HISS": 6.03, "r²SCAN": 4.48}, "distance_between_the_minima_u½Å": {"HSE06": 1.99, "DD-r²SCAN": 1.98, "HISS": 2.0, "r²SCAN": 1.89}, "longest_move_of_an_atom_Å": {"HSE06": 0.12, "DD-r²SCAN": 0.11, "HISS": 0.11, "r²SCAN": 0.11}, "part_of_each_relaxation_energy_from_ions_beyond_the_cell_eV": 0.29, "states": [{"charge": -1, "net_spin_μB": 1, "structure_in_HSE06": "A 4-fold site of O is empty.", "relaxation_energy_eV": {"HSE06": 0.77, "DD-r²SCAN": 0.78, "HISS": 0.83, "r²SCAN": 0.68}, "phonon_energy_meV": {"HSE06": 31, "DD-r²SCAN": 32, "HISS": 33, "r²SCAN": 30}, "Huang_Rhys_factor": {"HSE06": 19.0, "DD-r²SCAN": 19.0, "HISS": 20.0, "r²SCAN": 17.0}}, {"charge": -2, "net_spin_μB": 0, "structure_in_HSE06": "A 4-fold site of O is empty.", "relaxation_is_a_rough_one_from_an_extended_curve_in": "r²SCAN", "relaxation_energy_eV": {"HSE06": 0.68, "DD-r²SCAN": 0.71, "HISS": 0.75, "r²SCAN": 0.53}, "phonon_energy_meV": {"HSE06": 31, "DD-r²SCAN": 32, "HISS": 33, "r²SCAN": 28}, "Huang_Rhys_factor": {"HSE06": 16.0, "DD-r²SCAN": 17.0, "HISS": 18.0, "r²SCAN": 12.0}}], "electron_capture": {"reaction": "v_O(-1) + e⁻ → v_O(-2)", "centre": "repulsive", "energy_released_eV": {"HSE06": 0.33, "DD-r²SCAN": 0.6, "HISS": 0.46, "r²SCAN": -0.01}, "barrier_on_the_curves_eV": {"HSE06": 0.05, "DD-r²SCAN": 0.0, "HISS": 0.03}, "Marcus's_barrier_eV": {"HSE06": 0.05, "DD-r²SCAN": 0.01, "HISS": 0.03, "r²SCAN": 0.16}, "absorbed_light_that_frees_the_carrier_eV": {"HSE06": 1.1, "DD-r²SCAN": 1.39, "HISS": 1.29, "r²SCAN": 0.67}, "direct_multiphonon_cross_section_at_300_K_cm²": {"HSE06": 4.3e-17, "DD-r²SCAN": 2.3e-16, "HISS": 8.1e-17, "r²SCAN": 4.4e-19}, "its_range_among_the_hybrids_in_decades": 0.7, "in_HSE06": {"coupling_eV_per_u½Å": 0.036, "coupling_taken_at": "v_O(-2)", "Sommerfeld_factor_at_300_K": 0.015, "coefficient_at_300_K_cm³_per_s": 3.7e-10, "cross_section_cm²": {"150 K": 1e-17, "450 K": 8.6e-17}, "its_activation_energy_near_300_K_eV": 0.05}}, "hole_capture": {"reaction": "v_O(-2) + h⁺ → v_O(-1)", "centre": "attractive", "energy_released_eV": {"HSE06": 5.29, "DD-r²SCAN": 5.73, "HISS": 6.03, "r²SCAN": 4.48}, "barrier_on_the_curves_eV": {"HSE06": "over 2.5", "DD-r²SCAN": "over 2.5", "HISS": "over 2.5", "r²SCAN": "over 2.5"}, "Marcus's_barrier_eV": {"HSE06": "over 2.5", "DD-r²SCAN": "over 2.5", "HISS": "over 2.5", "r²SCAN": "over 2.5"}, "emitted_light_eV": {"HSE06": 4.52, "DD-r²SCAN": 4.94, "HISS": 5.21, "r²SCAN": 3.8}, "its_width_at_0_K_eV": {"HSE06": 0.47, "DD-r²SCAN": 0.48, "HISS": 0.49, "r²SCAN": 0.46}, "doubts_on_the_cross_section": "In HSE06 the capture releases over three times its relaxation energy, where one vibration gives far too little, and other routes usually take over. An attractive centre often captures much faster through its hydrogen-like states.", "direct_multiphonon_cross_section_at_300_K_cm²": {"HSE06": "under 1e-24", "DD-r²SCAN": "under 1e-24", "HISS": "under 1e-24", "r²SCAN": "under 1e-24"}, "in_HSE06": {"coupling_eV_per_u½Å": 0.0058, "coupling_taken_at": "v_O(-1)", "Sommerfeld_factor_at_300_K": 18.0}}, "agreement_between_methods": {"the_level_lies": {"in the gap's upper half": "HSE06, DD-r²SCAN and HISS", "outside the gap": "r²SCAN"}, "the_lower_barrier_on_the_curves_is": {"the electron's": "HSE06, DD-r²SCAN, HISS and r²SCAN"}, "the_electron's_capture_is": {"not inverted": "HSE06, DD-r²SCAN, HISS and r²SCAN"}, "the_hole's_capture_is": {"inverted": "HSE06, DD-r²SCAN, HISS and r²SCAN"}, "range_of_λ_among_the_hybrids_as_percent_of_its_mean": 9}, "atoms_in_HSE06": {"orbital_that_takes_the_carrier": "By Löwdin's projections at x = 0.5 and one k-point, which can make like atoms differ, it has 31% on Zr2 (mostly d), 25% on Zr1 (mostly d), 12% on Hf1 (mostly d) and 11% on Hf2 (mostly d), and 3% on the half of the atoms that is furthest from the defect.", "bonds_and_near_distances_that_change_most_Å_from_-1_to_-2": ["Zr1–Zr2 3.329 → 3.162", "Zr2–O8 2.423 → 2.547", "O6–Hf3 3.090 → 2.969", "Hf1–Zr2 3.258 → 3.139", "Hf1–Zr1 3.319 → 3.205", "Zr2–O10 2.153 → 2.247", "Zr1–O9 2.257 → 2.339", "Zr1–O7 2.102 → 2.164", "Hf2–O11 2.162 → 2.219"], "shortest_distances_between_a_vacancy's_neighbours_Å": ["Hf–Zr 3.26 → 3.14 (3.43 in the perfect crystal)", "Zr–Zr 3.33 → 3.16 (3.54 in the perfect crystal)", "Hf–Zr 3.32 → 3.20 (3.48 in the perfect crystal)", "Hf–Zr 3.39 → 3.29 (3.48 in the perfect crystal)", "Hf–Hf 3.55 → 3.54 (3.53 in the perfect crystal)", "Zr–Hf 3.83 → 3.74 (3.90 in the perfect crystal)"], "columns": "atom | place at x = 0, in Å from the defect's middle | move to x = 1, in Å | moments at x = 0 and 1, in μB | Bader charges likewise", "nearest_atoms": ["Zr1 | -1.32 0.91 -1.22 | 0.04 -0.06 0.05 | 0.21 0.00 | 2.33 2.17", "Hf1 | -1.07 -1.34 1.21 | -0.01 0.01 -0.03 | 0.09 0.00 | 2.10 2.13", "Zr2 | 1.14 -1.33 -1.18 | -0.09 0.05 0.06 | 0.31 0.00 | 2.29 2.04", "Hf2 | 1.61 0.99 1.24 | 0.00 -0.02 -0.03 | 0.12 0.00 | 2.51 2.28", "O1 | 0.18 0.00 2.45 | -0.01 0.01 0.00 | 0.00 0.00 | -1.41 -1.41", "O2 | 0.67 -2.35 0.59 | 0.00 0.00 0.04 | 0.01 0.00 | -1.40 -1.39", "O3 | 0.19 0.02 -2.51 | -0.01 0.00 -0.04 | 0.03 0.00 | -1.42 -1.42", "O4 | 2.65 -0.37 0.01 | 0.04 -0.02 -0.01 | 0.02 0.00 | -1.41 -1.41", "O5 | -2.65 -0.36 0.02 | -0.04 0.01 0.02 | 0.01 0.00 | -1.40 -1.40", "O6 | -0.51 -2.47 -2.12 | 0.02 -0.06 -0.07 | 0.03 0.00 | -1.37 -1.37", "O7 | -0.50 2.68 -2.00 | 0.02 0.00 0.00 | 0.01 0.00 | -1.38 -1.38", "O8 | 2.86 -0.33 -2.57 | 0.03 0.03 -0.02 | 0.00 0.00 | -1.38 -1.38", "O9 | -3.15 1.98 -1.99 | 0.00 0.00 -0.01 | 0.00 0.00 | -1.36 -1.36", "O10 | 2.11 -3.08 -1.99 | 0.01 0.01 0.01 | 0.01 0.00 | -1.38 -1.38", "O11 | 2.10 1.99 3.10 | 0.00 -0.01 0.03 | 0.01 0.00 | -1.37 -1.37", "Hf3 | 1.58 -4.03 -3.78 | -0.01 0.03 0.03 | 0.00 0.00 | 2.78 2.77"]}, "curves_in_HSE06": {"columns": "x | Q in u½Å | the cell's energy in eV above its own minimum, of v_O(-1) | of v_O(-2). Brackets mark a point that the curve leaves out, as one charge's electrons are changing their state there or before it, and a dash one that wasn't obtained.", "points": ["-3.01 | -5.98 | (2.652) | –", "-2.45 | -4.88 | (1.646) | –", "-1.17 | -2.34 | (0.532) | (1.048)", "-0.55 | -1.09 | 0.132 | (0.750)", "0.00 | 0.00 | 0.000 | 0.391", "0.25 | 0.50 | 0.029 | 0.232", "0.50 | 0.99 | 0.118 | 0.108", "0.75 | 1.49 | 0.269 | 0.028", "1.00 | 1.99 | 0.483 | 0.000", "1.57 | 3.12 | 1.213 | 0.152", "2.12 | 4.21 | 2.255 | 0.612", "2.67 | 5.31 | 3.648 | 1.409", "3.24 | 6.45 | 5.467 | 2.608"]}, "host_crystal": {"primitive_cell_Å": ["0.0000 5.0511 0.0000", "-0.0077 0.0000 5.0781", "5.2654 0.0000 -0.0080"], "supercell_matrix": [[-2, 1, -1], [1, -2, -1], [-1, -2, 1]], "nearest_image_Å": 12.5, "means_over_directions_in_r²SCAN": {"optical_permittivity": 4.88, "static_permittivity": 23.6, "mean_longitudinal_optical_phonon_meV": 83}, "masses_of_one_band_and_valley_in_HSE06": {"electron": {"density_of_states": 1.8, "harmonic_mean": 1.8}, "hole": {"density_of_states": 2.5, "harmonic_mean": 1.7}}}, "notes_on_the_results": {"notes_with_values_in_HSE06_unless_they_name_another_method": ["In r²SCAN the level lies outside the gap, so one of the two charges would give up its carrier to a band."]}, "run_times": ["HSE06 relaxation and search for lower electronic states in our DFT code, 3 runs (143 atoms): 38 to 51 s each on one H200.", "HSE06 in our DFT code: both charges' relaxations, the points of both curves, and the searches for lower electronic states (143 atoms): 252 s on one H200.", "HSE06 relaxation of the perfect supercell, and band edges in the primitive cell, in our DFT code (144 atoms): 24 s on one H200.", "HSE06 electron–phonon couplings with the band edges in our DFT code (143 atoms): 154 s on one H200.", "DD-r²SCAN in our DFT code: both charges' relaxations, the points of both curves, and the searches for lower electronic states (143 atoms): 383 s on one H200.", "DD-r²SCAN relaxation of the perfect supercell, and band edges in the primitive cell, in our DFT code (144 atoms): 24 s on one H200.", "HISS in our DFT code: both charges' relaxations, the points of both curves, and the searches for lower electronic states (143 atoms): 314 s on one H200.", "HISS relaxation of the perfect supercell, and band edges in the primitive cell, in our DFT code (144 atoms): 34 s on one H200.", "r²SCAN in our DFT code: both charges' relaxations, the points of both curves, and the searches for lower electronic states (143 atoms): 1,225 s on 32 vCPUs (AMD EPYC).", "r²SCAN relaxation of the perfect supercell, and band edges in the primitive cell, in our DFT code (144 atoms): 17 s on 32 vCPUs (AMD EPYC)."]}